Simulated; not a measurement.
{"formula": "NiO2", "space_group": "P-3m1", "property": "self-trapping of a carrier as a small polaron", "of": {"carrier": "electron"}, "method": {"name": "r²SCAN+rVV10 supercell at one k-point, searched from several distortions in PBEsol, with the carrier's self-interaction avoided by taking its energy from an orbital of the distorted, neutral cell and its forces from a run with a twentieth of it", "program": "VASP 6.6.1, with our DFT code for the permittivities", "known_error": "In 34 cases in oxides and halides, of which only three were free holes, it agreed with measurement on whether a carrier traps itself."}, "notes": ["A starting distortion around a single atom was calculated for Ni, and for no other element. The ions of Ni are kept low-spin, and the method hasn't been tested on them.", "The remaining notes are on the crystal's structure and ground state.", "The gap in r²SCAN+rVV10 is typically 20 to 30% too narrow, by our tests."], "structure": {"cell": {"a": 2.772, "c": 4.335}, "sites": [["Ni", "1a", 0, 0, 0], ["O", "2d", "1/3", "2/3", 0.2168]], "relaxed_in": "r²SCAN+rVV10", "starting_structure": "a guess, made by putting other elements into another crystal's structure, and relaxing or resizing it with learned potentials"}, "values": {"trapping_energy_eV": 0.0}, "ground_state": {"method": "r²SCAN+rVV10", "program": "our DFT code", "energy_above_hull_meV_per_atom": 19, "magnetic_order": "none"}, "notes_on_the_results": {"notes": ["The supercell has 72 atoms, and its images lie 9.6 Å apart. In that cell, at one mean-value k-point, away from Γ, VASP relaxed two starting distortions with PBEsol, in which none bound the electron, and then the likeliest of them with r²SCAN+rVV10. In r²SCAN+rVV10, at that k-point, the undistorted cell's lowest empty orbital is 62% on Ni and 38% on O, counting only what lies within spheres about the atoms, which would miss much of it if it is s-like.", "No self-trapped electron was found. From the likeliest starting structure it spread too far to count as localised in both functionals, even when the forces that it exerts on the atoms were artificially increased. So the trapping energy is given as 0. A large polaron, wider than the cell, isn't ruled out.", "The remaining notes are on the crystal's structure and ground state.", "The crystal's relaxation began in space group C2/m with 3 atoms in the primitive cell, and ended within 0.03 Å of the higher symmetry of space group P-3m1."]}, "run_times": {"this_property": ["Our DFT code, r²SCAN single point, 2 runs (3 atoms): 4 s (288 k-points) and 8 s (1,296 k-points) on 4 vCPUs (AMD EPYC).", "Our DFT code, r²SCAN single point with band energies, 3 runs (3 atoms, 288 k-points): from 4 s (bands at 54 k-points) to 8 s (bands at 518 k-points) on 4 vCPUs (AMD EPYC), summing to 17 s.", "Our DFT code, r²SCAN DFPT Γ-point phonons, permittivity and Born charges with their ground state (3 atoms, 726 k-points, 864-point k-mesh for the field's response in a reduced basis, 2,048-point k-mesh for the sum of the electric susceptibility): 57 s on 16 vCPUs (AMD EPYC).", "pydefect, finite-size charge corrections: 3 s on 4 vCPUs (AMD EPYC)."]}}